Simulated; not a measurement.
{"formula": "InOF", "space_group": "Fddd", "property": "Bader charges", "method": {"name": "r²SCAN, with Bader's analysis of the density", "program": "our DFT code", "known_error": "In our tests on over 100 crystals, our DFT code's and VASP's mean charges of an element differed by 0.01 e in the median, and by about 0.3 e at most, in perchlorates, where our DFT code's match a calculation with all the electrons."}, "notes": ["A Bader charge is not an oxidation state: in a salt it's usually smaller, and in an alloy it also counts how the atoms share the space.", "Our own script averages the atoms' charges, and gives any maximum of the density on a bond between two like atoms of a non-metal or metalloid to those atoms.", "The remaining notes are on the crystal's structure and ground state.", "The gap of an oxide of Zn, Cd, In or tetravalent Sn in r²SCAN is often half the real one."], "values": {"mean_charges_e": {"In": 2.06, "O": -1.27, "F": -0.79}, "mean_basin_volumes_Å3": {"In": 11.6, "O": 12.7, "F": 13.5}}, "structure": {"origin_choice": 2, "cell": {"a": 7.06, "b": 8.392, "c": 10.225}, "sites": [["In", "16f", 0.125, 0.4246, 0.125], ["O", "16g", 0.125, 0.125, 0.4884], ["F", "16c", 0, 0, 0]], "relaxed_in": "r²SCAN", "starting_structure": "a measured one from the Crystallography Open Database"}, "ground_state": {"method": "r²SCAN", "program": "our DFT code", "energy_above_hull_meV_per_atom": 0, "magnetic_order": "none"}, "run_times": {"this_property": ["Our DFT code, r²SCAN single point with Bader charges (12 atoms, 288 k-points): 16 s on 4 vCPUs (Intel Xeon)."]}}